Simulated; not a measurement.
{"title": "The resistivity that dilute W adds to Ir", "method": "Plane-wave PAW DFT in our DFT code, at 570 eV with a Fermi–Dirac smearing of 0.1 eV. In a small cell of 64 sites, r²SCAN relaxed each defect from one or more shaken starts with no symmetry, and the lowest end was searched for lower electronic and magnetic states in each functional but LAK, which is run without spin, and only where r²SCAN finds no moment. A moment that gains under 0.01 eV is dropped. That form, and up to two within 0.2 eV of it, were then relaxed with their symmetry held in a large cell of 216 sites at the crystal's own lattice, which chose between them. The resistivity is that of a lone defect in the infinite metal, to all orders in the large cell's self-consistent potential (on 4×4×4 k-points), and is averaged over its equivalent sites and orientations. One at.% is one defect for each 100 of the crystal's atoms. PBEsol, RPBE and LAK take the same structure, scaled to their own volume of the crystal. It's the cold, dilute limit, with no phonons, clusters or Kondo effect, and with no spin–orbit coupling unless that is named.", "our tests": "In our r²SCAN tests on about ten symmetric defects in six good metals, a denser mesh or a smearing of 0.04 eV changed the resistivity by at most 2%, and a cell of half the size by at most 4% (or 5% for one very weak scatterer). On 28 impurities' places, about twice as many fresh starts of the same kinds found nothing lower by more than about 0.01 eV, but other kinds of start often did. The functionals' spread is no bound on the error. Where H, B, C, N, O, F, P, S, Cl or Ar stands for a host atom, it was also searched from farther off that site. That found a lower form or pair at about one site in five, as their records say. Other guests had that search only in a few roomy hosts. About 600 of the searched sites also had a wider search in VASP, which led to a still lower form or pair at about 4% of them, so some of the rest probably have one too.", "lab check": "This method passed its lab check on elemental metals. The main method differed from the measured residual resistivities of 67 solutes and vacancies, in 12 elemental metals, by 30% on average, where our limit for passing is 35%. The 6 vacancies were off by a factor of 1.6 on average (5 too high), and the 12 solutes in cobalt by a factor of 1.6 on average (11 too low). The worst was a magnetic solute, too low by a factor of 4.9 in r²SCAN, but within a quarter in three other functionals. The main method differed from 6 less certain values, among them Ru's only two, by a factor of 2.3 on average. We found no measurement for Rh, Ir or a compound.", "host": {"formula": "Ir", "structure": "fcc", "space group": "Fm-3m (225)", "a, b and c in r²SCAN, Å": [3.846, 3.846, 3.846]}, "defects": [{"defect": "W on the Ir site", "the added resistivity in the dilute limit, in µΩ·cm per at.%, as a mean over directions": {"r²SCAN": 2.14, "PBEsol": 2.01, "RPBE": 2.09, "LAK": 2.34}, "the methods' range, as % of their mean": 15, "that resistivity from the small cell, in r²SCAN": {"relaxed": 1.99, "with the host's atoms left on their sites": 1.92, "relaxed, with spin–orbit coupling": 2.5}, "the relaxed defect, in r²SCAN": {"nearest atoms' distances from it, Å (and those of their sites in the perfect crystal)": ["12 Ir at 2.70 (2.72)"], "largest move of a host atom, Å": 0.03, "swelling of the crystal at a fixed number of sites, Å³, from the stress": 1.4, "Bader charge, e": 1.37}, "search": {"starts": 1}, "doubts": ["Some of these results are doubtful; see the notes after them."], "notes_on_the_results": {"doubts": ["Spin–orbit coupling, which these values lack, raises the small cell's by 26%."]}}], "series": ["The resistivity of W in place of an atom in conductors for wiring", "The resistivity of foreign atoms on the Ir site of Ir"], "structures, in r²SCAN": {"crystal": {"primitive vectors, Å": [[0.0, 1.9228, 1.9228], [1.9228, 0.0, 1.9228], [1.9228, 1.9228, 0.0]], "atoms, Å": ["Ir 0 0 0"], "supercell, in primitive vectors": [[6, 0, 0], [0, 6, 0], [0, 0, 6]]}, "W on the Ir site": {"place in the crystal, Å": [0.0, 0.0, 0.0], "nearest atoms, from there": ["W 0 0 0", "Ir 1.911 1.911 0", "Ir -1.911 -1.911 0", "Ir 1.911 0 1.911", "Ir 0 -1.911 1.911", "Ir -1.911 0 -1.911", "Ir 0 1.911 -1.911", "Ir 0 1.911 1.911", "Ir -1.911 0 1.911", "Ir -1.911 1.911 0", "Ir 0 -1.911 -1.911", "Ir 1.911 0 -1.911", "Ir 1.911 -1.911 0", "Ir 0 0 3.849", "Ir 0 3.849 0", "Ir -3.849 0 0", "Ir 3.849 0 0", "Ir 0 -3.849 0", "Ir 0 0 -3.849"]}}, "run_times": ["r²SCAN relaxation of the perfect crystal in our DFT code (1 atoms): 4 s on 8 vCPUs (AMD EPYC).", "r²SCAN relaxations from several starts, without symmetry, in our DFT code (64 atoms): 935 s on 16 vCPUs (AMD EPYC).", "r²SCAN search for lower electronic states in our DFT code (64 atoms): 651 s on 16 vCPUs (AMD EPYC).", "PBEsol stresses of the perfect crystal, for its volume, in our DFT code (1 atoms): 7 s on 8 vCPUs (AMD EPYC).", "PBEsol search for lower electronic states in our DFT code (64 atoms): 337 s on 16 vCPUs (AMD EPYC).", "RPBE stresses of the perfect crystal, for its volume, in our DFT code (1 atoms): 7 s on 8 vCPUs (AMD EPYC).", "RPBE search for lower electronic states in our DFT code (64 atoms): 282 s on 16 vCPUs (AMD EPYC).", "r²SCAN relaxation in our DFT code (216 atoms): 220 s on 16 vCPUs (AMD EPYC).", "r²SCAN residual resistivity in our DFT code, 3 runs (64 to 216 atoms): 59 to 872 s each on 16 vCPUs (AMD EPYC).", "PBEsol residual resistivity in our DFT code (216 atoms): 638 s on 16 vCPUs (AMD EPYC).", "RPBE residual resistivity in our DFT code (216 atoms): 459 s on 16 vCPUs (AMD EPYC).", "LAK stresses of the perfect crystal, for its volume, in our DFT code (1 atoms): 8 s on 8 vCPUs (AMD EPYC).", "LAK residual resistivity in our DFT code (216 atoms): 613 s on 16 vCPUs (AMD EPYC).", "r²SCAN+SOC residual resistivity in our DFT code (64 atoms): 387 s on 16 vCPUs (AMD EPYC).", "r²SCAN single point on the perfect supercell in our DFT code, 2 runs (64 to 216 atoms): 8 to 52 s each on 16 vCPUs (AMD EPYC).", "PBEsol single point on the perfect supercell in our DFT code (216 atoms): 41 s on 16 vCPUs (AMD EPYC).", "RPBE single point on the perfect supercell in our DFT code (216 atoms): 55 s on 16 vCPUs (AMD EPYC).", "r²SCAN stresses of the perfect crystal, for its volume, in our DFT code (1 atoms): 6 s on 8 vCPUs (AMD EPYC)."]}